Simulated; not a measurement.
{"fragment": "SiH3SiHSiH3", "formula": "Si3H7", "covered_by": "F*, 12 in the cell, or 12.3 a nm²", "face": "CsCl-type RuSi(110)", "about": "Part of a network of reactions for the thermal atomic layer deposition of RuSi on itself. The slab was cut from the crystal at rev-vdW-DF2's lattice (a = 2.931 Å), and is 6.3 Å thick, with its lowest 50% of atoms held and Ru and Si outermost. In rev-vdW-DF2 it had the lowest surface energy of 8 endings of 5 low-index faces that aren't polar, each in its smallest cell, at chemical potentials midway between those of the film's equilibria with its two neighbouring solids. In rev-vdW-DF2's tests of this slab with Cl, CO and an adatom, a finer k-mesh than the energies' moved an energy of adsorption by up to 0.03 eV (1.5%), a wider cell (where the site was the same) by 0.02 eV (1.1%), and more held layers by 0.04 eV (2.2%), where the percentages are of those energies' mean size. The film is taken to be this form of the crystal, though it may grow in another, or be amorphous.", "method": "Plane-wave PAW DFT in our DFT code. rev-vdW-DF2 made the structures and vibrations, from starts that learned potentials proposed, and r²SCAN+rVV10, optB88-vdW and RPBE are single points on those structures. optB88-vdW is close kin to rev-vdW-DF2, so their agreement shows little. RPBE has no dispersion, so it binds large fragments too weakly, to the slab and to each other. A star marks what is adsorbed. Energies are electronic, with no zero-point energy unless they say so. PET-MAD ran with D3 dispersion. The slab is Ru32Si32, with its lowest 32 atoms held, in a cell of 0.97 nm² by 25 Å, with a dipole correction. Its k-mesh is 2×2 shifted for structures and 3×3 for energies, which are extrapolated from a Gaussian smearing of 0.2 eV. Each energy had a search for lower electronic states. rev-vdW-DF2's also tested for a magnet, and the other methods have spin only where it found one. In a bond or a structure the slab's atoms are marked (s) and the layer's (l), and z is from the slab's highest atom under the layer alone. Atoms count as bonded within 1.22 times the sum of their covalent radii plus 0.1 Å, and hollows of different stacking aren't told apart. Wavenumbers are with the slab held still, so by the reduced mass the stretch of a bond to one of its atoms is too low, by up to about half where that atom is much the lighter. The layer is held still too, so the stretch of a heavy atom's bond to one of its light atoms can be several times too low. The layer's copies are spectators, and whatever the equation names is added to them. Every structure has that same count, which stay whole on the slab but are arranged anew, and its energy is taken against the layer alone, as its own search arranged it, which needn't be the lowest way. What is added can squeeze the spectators into the rest of a small cell, which can cost more than on a wide face at this coverage. Only a metal atom that is added, bare or in a complex, may bond to spectators, and not if one of its ligands is their like. Any other bond to one counts as another species, and so as another step. Whether such a layer would form, or last at a process's temperature, isn't tested here.", "the_layer_alone_in_rev-vdW-DF2": {"copies_by_their_bonds": {"F to 1 Si": 10, "F to 1 Ru and 1 Si": 2}, "it_rebuilds_the_face": "It moves atoms of the slab by up to about 1.7 Å."}, "known_errors": ["Against 9 binding energies of H, O and small molecules on Ru, Rh and Ir, derived from measurements, the mean absolute error was 0.33 eV (29% of the mean size) in rev-vdW-DF2, 0.49 (43%) in r²SCAN+rVV10, 0.33 (29%) in optB88-vdW and 0.29 (25%) in RPBE. In rev-vdW-DF2, all of them were too strong. RPBE's error is mostly that of NH₃ and two alkanes, which it binds too weakly or not at all. In rev-vdW-DF2, 7 differences between them of over 0.2 eV (0.61 on average) were 25% off, and 100% had the right sign. So rev-vdW-DF2 missed our pass mark (0.2 eV and 25%, with differences under 50% off and 85% right in sign). Trends between faces are barely tested. No measured case had a halogen, a precursor or a large ligand, or was on Mo or a compound.", "That check is of clean faces. Among spectators only two values were checked, water's binding among O on Ru and CO's barrier to burning among O on Rh (with 0.44 of a layer, against the measured 0.5), and the mean absolute error was 0.18 eV (20% of the mean size) in rev-vdW-DF2, 0.33 (37%) in r²SCAN+rVV10, 0.18 (21%) in optB88-vdW and 0.27 (30%) in RPBE. These are too few for a pass.", "A lower arrangement may exist. A fragment that is no step's reactant has seldom had such a start.", "Of 161 random states and tops on covered faces, a search twice as long from another seed found one lower by over 0.1 eV for 29 (18%), by 1.12 eV at most, and only a higher one for 25. It found one for 1 of the 2 that had none.", "In 14 random cases with no spin in the narrower cells, VASP's r²SCAN+rVV10 gave the saddles' heights over their two ends within 0.008 eV of this program's on average (1.0% of their mean size), and 0.04 eV at worst."], "search": "The learned potential PET-MAD relaxed 128 starts, and then 96 changes to the lowest. One more had DFT's state on the clean face, held while the spectators settled. Some were set aside, as a spectator rose out of contact with the slab (30 starts); it bonded to a spectator (26 starts); one of the slab's atoms left its site (17 starts); it broke up (4 starts); two spectators came within bonding distance (1 start). Another learned potential relaxed the lowest again. DFT relaxed 6 of the proposed structures.", "reaction": "3 SiH4(g) → SiH3SiHSiH3* + 2.5 H2(g)", "its_energy_eV": {"covered": {"rev-vdW-DF2": -1.16, "r²SCAN+rVV10": -1.52, "optB88-vdW": -0.98, "RPBE": 0.38, "range": "1.90 eV, 188% of their mean size (0.54 eV without RPBE)", "signs": "differ, but only by RPBE's"}, "clean": {"rev-vdW-DF2": -3.13, "r²SCAN+rVV10": -3.45, "optB88-vdW": -2.6, "RPBE": -1.67}}, "rise_from_the_clean_face_eV": {"rev-vdW-DF2": 1.97, "r²SCAN+rVV10": 1.93, "optB88-vdW": 1.62, "RPBE": 2.05, "range": "0.43 eV, 23% of their mean size (0.35 eV without RPBE)", "signs": "agree"}, "in_rev-vdW-DF2": {"bonded": "Si to 2 Ru; H to 1 Ru", "bonded_on_the_clean_face": "Si to 2 Ru and 1 Si (×2); H to 1 Ru (×3); Si to 2 Ru", "bonds_to_the_slab_Å": {"Si5–Ru(s)": [2.47, 2.66], "H6–Ru(s)": [1.7]}, "own_bonds_Å": {"Si1–H2": 1.5, "Si1–H3": 1.49, "Si1–H4": 1.49, "Si1–Si5": 2.38, "Si5–H6": 1.78, "Si5–Si7": 2.4, "Si7–H8": 1.49, "Si7–H9": 1.49, "Si7–H10": 1.49}, "bader_charge_e": 0.41, "bader_charges_e": {"Si1": 2.12, "Si5": 0.3, "Si7": 2.09}, "work_function_eV": {"the_layer_alone": 6.75, "with_it": 6.08}, "wavenumbers_cm-1": "71 82 106 132 149 179 214 225 263 396 421 481 521 531 568 609 821 861 899 912 921 927 929 1597 2137 2156 2166 2181 2189 2203", "to_the_nearest_spectators_Å": ["H4–F(l) 2.64", "H8–F(l) 2.65", "H6–F(l) 2.71"], "structure_Å": "Si1 0.00 0.00 2.45; H2 -0.21 1.02 3.53; H3 -0.33 -1.35 2.99; H4 1.40 0.08 1.97; Si5 -1.63 0.61 0.84; H6 -2.05 -1.05 0.37; Si7 -3.28 1.33 2.43; H8 -4.71 1.21 2.05; H9 -2.97 2.74 2.82; H10 -2.99 0.43 3.59; Ru(s) -0.81 1.48 -1.33; Ru(s) -2.51 -0.80 -1.25; F(l) 2.37 1.74 0.15; F(l) -5.73 -0.25 0.09; F(l) -1.31 -3.64 0.08"}, "doubts": ["Some of these results are doubtful; see the notes after them."], "notes_on_the_results": {"doubts": ["SiH3SiHSiH3*, with the layer, moves an atom of the slab by about 2.14 Å, so it doesn't simply lie on the face as that was cut.", "In rev-vdW-DF2 3 of 6 starts of SiH3SiHSiH3* didn't stay as they were. The lowest of those moved an atom of the surface by 2.3 Å, 1.17 eV below the given state, which may be short-lived.", "In rev-vdW-DF2 1 of 6 starts of SiH3SiHSiH3* on the clean face didn't stay as they were. The lowest of those became SiH3SiHSiH2* + H*, 0.81 eV above the given state, which may be short-lived."]}, "run_times": ["a search for a fragment's layers with the learned potential PET-MAD (84 atoms): 1,757 s on 16 vCPUs (AMD EPYC).", "anneals by molecular dynamics, and relaxations with a learned potential, and not DFT (76 atoms): 115 s on one shared H100.", "relaxations with a learned potential, and not DFT, 2 runs (76 to 86 atoms): 2 to 3 s each on one shared H100.", "rev-vdW-DF2 relaxation of a slab in our DFT code, 11 runs (76 to 86 atoms): 64 to 340 s each on 16 vCPUs (AMD EPYC, Intel Xeon).", "rev-vdW-DF2 single point on a slab in our DFT code, with a search for lower electronic states, 6 runs (76 to 86 atoms): 35 to 651 s each on 16 vCPUs (AMD EPYC, Intel Xeon).", "a search for a fragment's poses with the learned potential PET-MAD (74 atoms): 534 s on 16 vCPUs (AMD EPYC).", "a search for a fragment's poses among spectators with the learned potential PET-MAD (86 atoms): 1,181 s on 16 vCPUs (Intel Xeon).", "a search for spectators' places around a held fragment with the learned potential PET-MAD (86 atoms): 337 s on 16 vCPUs (Intel Xeon).", "r²SCAN+rVV10 single point on a slab in our DFT code, with a search for lower electronic states, 3 runs (76 to 86 atoms): 136 to 219 s each on 16 vCPUs (AMD EPYC, Intel Xeon).", "optB88-vdW single point on a slab in our DFT code, with a search for lower electronic states, 3 runs (76 to 86 atoms): 35 to 70 s each on 16 vCPUs (AMD EPYC, Intel Xeon).", "RPBE single point on a slab in our DFT code, with a search for lower electronic states, 3 runs (76 to 86 atoms): 21 to 37 s each on 16 vCPUs (AMD EPYC, Intel Xeon).", "rev-vdW-DF2 force constants of an adsorbate by finite differences in our DFT code, 2 runs (86 atoms): 253 to 263 s each on 16 vCPUs (AMD EPYC)."]}